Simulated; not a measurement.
{"formula": "Rb6OCl4", "space_group": "R-3c", "property": "Bader charges", "method": {"name": "r²SCAN+rVV10, with Bader's analysis of the density", "program": "our DFT code", "known_error": "In our tests on over 100 crystals, our DFT code's and VASP's mean charges of an element differed by 0.01 e in the median, and by about 0.3 e at most, in perchlorates, where our DFT code's match a calculation with all the electrons."}, "notes": ["A Bader charge is not an oxidation state: in a salt it's usually smaller, and in an alloy it also counts how the atoms share the space.", "Our own script averages the atoms' charges, and gives any maximum of the density on a bond between two like atoms of a non-metal or metalloid to those atoms.", "The remaining notes are on the crystal's structure and ground state.", "The gap in r²SCAN+rVV10 is typically 20 to 30% too narrow, by our tests."], "structure": {"cell": {"a": 12.431, "c": 15.782}, "sites": [["Rb", "36f", 0.0297, 0.1879, 0.4008], ["O", "6b", 0, 0, 0], ["Cl", "6a", 0, 0, 0.25], ["Cl", "18e", 0.3771, 0, 0.25]], "relaxed_in": "r²SCAN+rVV10", "starting_structure": "a calculated one from the Materials Project"}, "values": {"mean_charges_e": {"Rb": 0.82, "O": -1.49, "Cl": -0.86}, "mean_basin_volumes_Å3": {"Rb": 28.0, "O": 18.8, "Cl": 38.6}}, "ground_state": {"method": "r²SCAN+rVV10", "program": "our DFT code", "energy_above_hull_meV_per_atom": 0, "magnetic_order": "none"}, "notes_on_the_results": {"notes": ["The basins leave out 3% of the cell, where the density is under 0.001 electrons per bohr³."]}, "run_times": {"this_property": ["Our DFT code, r²SCAN+rVV10 single point with Bader charges (22 atoms, 54 k-points): 14 s on 16 vCPUs (AMD EPYC)."]}}